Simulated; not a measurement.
{"formula": "FeRh4Zn2In", "space_group": "P4/mmm", "property": "electric field gradients and quadrupole couplings", "method": {"name": "r²SCAN", "program": "dft", "known_error": "In our tests on 74 crystals, none a known magnet or with a U, 83 quadrupole couplings lay typically 10% from the measured ones, but small ones can be far off, and in four salts with nearly degenerate d orbitals Fe's Mössbauer splittings were mostly 1.6 to 3 times too large."}, "notes": ["The gradients are for atoms at rest. Vzz is the tensor's principal value of largest size. A coupling is the size of eQVzz/h, for the isotope's tabulated quadrupole moment Q (Stone, IAEA, INDC(NDS)-0833, 2021). A site's number counts its element's sites in the structure's order.", "Spin–orbit coupling is left out, which can move the gradients at and beside In. In our tests it moved some heavy elements' by next to nothing, and Bi's in Bi₂Se₃ by over half.", "The gradients are those of the magnetic state, whose order, uneven filling of the orbitals or slight distortion can give a site a gradient or an asymmetry that the structure's symmetry forbids. Where it makes a site's atoms differ, the largest is given. An NQR line leaves out the hyperfine field of that order, which would split it.", "The remaining notes are on the crystal's structure and ground state.", "r²SCAN puts the magnetic metals Cr, Fe and Co too low in energy beside many of their compounds, so one that has been made can seem unstable, most of all where that element is among its competing phases.", "r²SCAN can give a metal moments that are too large, or that the real one lacks, and can choose the wrong order."], "caution": "Some of these results are doubtful; see the notes after them.", "values": {"sites": {"Fe": {"Vzz_1e21_V_per_m2": -0.9, "asymmetry": 0.0}, "Rh": {"Vzz_1e21_V_per_m2": 0.69, "asymmetry": 0.93}, "Zn1": {"Vzz_1e21_V_per_m2": -0.75, "asymmetry": 0.0, "isotope": "67Zn", "quadrupole_coupling_size_MHz": 2.2, "highest_NQR_line_MHz": 0.659}, "Zn2": {"Vzz_1e21_V_per_m2": 0.65, "asymmetry": 0.0, "isotope": "67Zn", "quadrupole_coupling_size_MHz": 1.92, "highest_NQR_line_MHz": 0.576}, "In": {"Vzz_1e21_V_per_m2": 0.04}}}, "structure": {"cell": {"a": 4.286, "c": 6.14}, "sites": [["Fe", "1a", 0, 0, 0], ["Rh", "4i", 0, 0.5, 0.2383], ["Zn", "1b", 0, 0, 0.5], ["Zn", "1c", 0.5, 0.5, 0], ["In", "1d", 0.5, 0.5, 0.5]], "relaxed_in": "r²SCAN", "starting_structure": "a calculated one from the Open Quantum Materials Database"}, "ground_state": {"method": "r²SCAN", "program": "dft", "energy_above_hull_meV_per_atom": 25, "magnetic_order": "ferromagnetic"}, "notes_on_the_results": {"notes": ["At In, a coarser mesh of k-points changes the gradient by 43%.", "By Löwdin's projections, In's p orbital along the axis of Vzz holds 0.82 electrons, and the two across it 0.86 each on average. These counts move charge from anions to cations, so they compare only between sites with like neighbours, and to about 0.03 electron. In our tests an imbalance of under 0.2 electron followed the gradient poorly.", "At Fe, Rh, Zn1 and Zn2, a coarser mesh of k-points may change the gradient by up to a quarter, or by 0.04 × 10²¹ V/m² where it is small.", "At In the asymmetry comes out as 0.00, with Vzz along c, and 115In's coupling and highest NQR line as 0.675 and 0.113 MHz. Only Vzz is given as a value, and it shows only that the gradient is near zero, since in a metal so small a one may be mostly the k-mesh's noise.", "Where the asymmetry is near 1, Vzz's sign and axis say little."]}, "run_times": {"this_property": ["r²SCAN single point with electric field gradients, 2 runs (8 atoms, spin-polarised): 32 s (1,694 k-points) and 60 s (3,528 k-points) on 16 vCPUs (AMD EPYC).", "r²SCAN single point (8 atoms, 768 k-points, spin-polarised): 67 s on 4 vCPUs (AMD EPYC).", "Together these used 29 vCPU-minutes."]}}